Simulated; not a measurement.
{"formula": "BaCd2AsP", "space_group": "P3m1", "property": "spin–orbit splittings at the band edges", "method": {"name": "r²SCAN with spin–orbit coupling", "program": "dft", "known_error": "In our tests on 11 semiconductors with no atom heavier than tellurium, r²SCAN's split-off energies were typically 5% under the measured ones (in Carrier and Wei, arXiv:cond-mat/0403409), while its gaps are usually too narrow, and its spin splittings have had only one test against measurement (Sakano et al., arXiv:1205.3005)."}, "notes": ["The bands, and so the gap, were made self-consistent with spin–orbit coupling, with no atom moved."], "caution": "The crystal's structure or ground state is in some doubt; see the notes after the results.", "structure": {"cell": {"a": 4.461, "c": 7.623}, "sites": [["Ba", "1a", 0, 0, 0], ["Cd", "1b", "1/3", "2/3", 0.3616], ["Cd", "1c", "2/3", "1/3", 0.6206], ["As", "1b", "1/3", "2/3", 0.7316], ["P", "1c", "2/3", "1/3", 0.2614]], "relaxed_in": "r²SCAN+rVV10", "starting_structure": "a calculated one from the Open Quantum Materials Database"}, "values": {"r²SCAN_gap_without_the_coupling_eV": 0.93, "r²SCAN_gap_with_the_coupling_eV": 0.87, "valence_top_at": "Γ", "conduction_bottom_at": "A", "valence_split_off_energy_eV": 0.19, "valence_spin_splitting_meV": 0, "valence_spin_splitting_coefficient_α_eV_Å": "under 0.05", "conduction_spin_splitting_meV": 0, "conduction_spin_splitting_coefficient_α_eV_Å": "under 0.05"}, "ground_state": {"method": "r²SCAN+rVV10", "program": "dft", "energy_above_hull_meV_per_atom": 3, "magnetic_order": "none"}, "notes_on_the_results": {"notes": ["Without the coupling, the valence edge at Γ has three levels within 155 meV. With it, the second pair of levels there lies 86 meV lower than the first, and the third 275 meV lower. That fits one threefold level which the crystal field has split, with a split-off energy of 186 meV, though the levels' orbitals weren't examined.", "Without the coupling, the conduction edge isn't a threefold level that lies clear of the other bands, so it gets no split-off energy.", "Spins at the valence edge: the band's two branches lie within 1 meV of each other. Near Γ they have no splitting that is linear in k, or one with a coefficient under 0.05 eV Å.", "Spins at the conduction edge: the band's two branches lie within 1 meV of each other. Near A they have no splitting that is linear in k, or one with a coefficient under 0.05 eV Å. The fit gives about 0.017, which is too small to be resolved here.", "The remaining notes are on the crystal's structure and ground state.", "At its size, the gap in r²SCAN+rVV10 is typically 20 to 40% too narrow, by our tests, and can be under half the real one."]}, "run_times": {"this_property": ["r²SCAN single point, 2 runs (5 atoms): 7 s (75 k-points) and 15 s (375 k-points) on 4 vCPUs (Intel Xeon).", "r²SCAN single point with band energies, 2 runs (5 atoms, 196 k-points): 14 s (bands at 13 k-points) and 32 s (bands at 132 k-points) on 4 vCPUs (Intel Xeon).", "r²SCAN+SOC single point with band energies (5 atoms, 144 k-points, with a search for the band edges over many further k-points): 17 s on 16 vCPUs (Intel Xeon).", "Together these used 9.1 vCPU-minutes."]}}